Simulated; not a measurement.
{"material": "amorphous SiO₂/largely crystalline HfO₂ with an oxide layer of 75% Tc and 25% Zr", "family": "dipole layers between amorphous silica and largely crystalline hafnia", "design": {"dopant": "Tc", "codopant": "Zr", "share": 25}, "added_cations_1e14_per_cm2": {"Tc": 5.44, "Zr": 1.81}, "method": "Learned potentials made this structure. NEP89 quenched the two films, and PET-MAD relaxed them, and then, with every mass set to 25 u, melted the middle of the stack at 5000 K, held it at 3200 K for 4.5 ps, cooled it to 1400 K in 9 ps and then to 100 K, and relaxed it. r²SCAN at 500 eV (PAW, Γ point, dipole correction) then relaxed it for up to 12 steps, towards 0.12 eV/Å. Atoms tagged 0 stayed where the potentials put them, and those tagged 2 moved as one body. The undoped stacks' and crystalline oxides' values were calculated beforehand in the DFT code, with the same PAW files. A threshold shift is the vacuum step of a blank, which is the same stack with a layer of HfO₂, less this stack's. In trials with Tc alone, no chain of bonds joined the silica to the hafnia in 8 of 11 cells. The shift of such a cell is that of two separate faces with the oxide between them, and not of a bonded gate stack.", "check_against_measurements": "This method missed its check: for six elements, differences between mean shifts were 0.32 V off, where 0.25 was allowed and predicting no change gives 0.44. That supports a large change's direction, and not its size. The other quantities are unchecked. No measured shift was compared for Tc. No measured shift was compared for Zr.", "limits": "There is no silicon channel, gate metal or fixed charge, and the layer was put at the interface by hand. The potentials have no explicit long-range electrostatics. PET-MAD's energies favour large dipoles more than r²SCAN's do, so it probably exaggerates differences between layers. The slab's free faces can set its gap. The melt's height is fixed by an assumed volume for each oxide, which the added thickness mostly repeats.", "note": "This is one small glass. Its step scatters from glass to glass by 0.6 to 1.2 V, depending on the layer, so only the mean of many is a prediction. A state's shares are as the DFT code divides it among the atoms, and another division would give other shares.", "zero_of_the_shifts": "The blank only adds HfO₂ to HfO₂, which should shift nothing, yet its vacuum step lies 0.26 ± 0.05 V from that of the stack with no layer, for an unknown cause. So the zero of these shifts is unsure by about that much, and those from the blank were mostly more negative than the measured ones. This layer's mean shift is negative from the blank and positive from the stack with no layer, so the calculation doesn't show which way it moves a threshold.", "r2SCAN": {"vacuum_step_hafnia_less_silica_eV": -0.651, "slab_gap_eV": 0.906, "highest_filled_state_shares": {"Si": 0.0, "O": 0.94, "Hf": 0.05, "Tc": 0.01, "Zr": 0.0}, "lowest_empty_state_shares": {"Si": 0.01, "O": 0.45, "Hf": 0.02, "Tc": 0.52, "Zr": 0.0}, "threshold_shift_V": -1.441, "largest_force_left_eV_per_angstrom": 0.405, "dopants": {"Tc": {"effective_coordination_number": 4.08, "oxygen_bond_angstrom": 1.736, "share_of_its_oxygens_on_Si": 0.08, "share_of_its_oxygens_on_Hf": 0.5}, "Zr": {"effective_coordination_number": 3.83, "oxygen_bond_angstrom": 2.012, "share_of_its_oxygens_on_Si": 0.38, "share_of_its_oxygens_on_Hf": 0.5}}, "Si_O_Si_bridges": 45, "oxygens_on_one_Si": 6, "O_O_bonds": 0}, "structure_from_the_learned_potentials": {"cell_angstrom": [10.5, 10.5, 32.0], "elements": "Si O Si Si Si O O O O Si O O Si O O O O O Si O O Si O O Si Si O Si O Si O O O O Si O O Si O Si O O O Si Si O Si Si Si O Si O O O Si O O O O O O O O Si O O O O O Si O O O Hf Hf Hf Hf Hf Hf O Hf O Hf O O O O O Hf Hf O O O O Hf O O O Hf O O O O O Hf O O O O Hf Hf Hf Hf O O O O O O O O Hf O Hf O O O Hf O O O O Hf O O O O Hf O Hf O O Hf O O O O O Tc O Tc O Zr O O O Tc O O O O O Tc O O Tc O O O O O O O Zr O O Tc", "tags": "111101100011101111100011001001100010010001111001001111000110010000110111121221211111212122211222211112121211212212112211112112211122112222221222111111111111111111111111111111111", "positions_angstrom": [[10.136, 8.823, 11.765], [7.685, 1.198, 12.65], [6.005, 3.55, 11.17], [2.251, 7.257, 9.739], [8.864, 7.868, 6.608], [1.877, 1.634, 12.554], [1.308, 6.24, 10.595], [5.533, 2.681, 6.946], [7.373, 4.471, 6.306], [2.384, 2.802, 9.161], [0.328, 9.375, 16.232], [9.882, 4.413, 10.289], [6.361, 8.127, 12.034], [10.433, 10.126, 8.837], [4.761, 10.136, 10.672], [8.703, 1.219, 10.054], [9.59, 7.994, 10.463], [3.348, 1.752, 9.922], [8.182, 7.539, 9.715], [9.747, 3.645, 5.657], [7.304, 3.575, 8.75], [9.928, 2.061, 6.037], [7.029, 6.844, 12.74], [0.675, 10.048, 11.496], [4.35, 5.27, 9.066], [6.373, 3.944, 7.456], [2.625, 8.52, 10.636], [0.784, 9.171, 7.824], [3.167, 4.187, 8.946], [0.261, 5.242, 11.386], [9.597, 5.614, 12.465], [6.188, 0.344, 5.927], [8.029, 0.079, 7.772], [1.421, 7.861, 8.51], [0.95, 2.665, 11.737], [2.064, 2.247, 7.698], [4.922, 0.519, 8.28], [7.792, 10.233, 13.404], [10.311, 8.581, 6.687], [8.949, 4.845, 6.438], [3.718, 6.763, 9.145], [4.774, 7.856, 11.903], [5.054, 4.024, 16.131], [8.58, 4.57, 9.334], [4.742, 0.992, 9.831], [1.906, 10.106, 7.141], [2.13, 1.106, 6.565], [8.507, 1.954, 11.48], [5.07, 1.144, 6.779], [5.334, 5.141, 7.797], [3.84, 9.099, 11.494], [8.886, 9.433, 12.528], [5.738, 2.062, 10.573], [7.882, 5.943, 9.892], [7.746, 10.481, 6.167], [3.649, 1.097, 5.981], [9.071, 6.394, 5.933], [5.24, 4.722, 10.341], [5.469, 0.749, 20.172], [9.815, 1.931, 7.666], [0.899, 1.515, 5.566], [1.771, 7.406, 18.84], [9.45, 4.824, 7.995], [9.256, 0.728, 8.605], [8.181, 7.773, 8.093], [7.981, 8.925, 5.727], [1.265, 4.194, 12.143], [9.923, 2.305, 12.143], [8.751, 1.072, 5.45], [1.676, 0.039, 12.703], [7.011, 8.3, 10.535], [1.106, 2.625, 10.118], [2.878, 3.483, 21.918], [7.03, 9.15, 26.121], [7.173, 0.319, 22.088], [8.78, 6.566, 25.022], [5.277, 1.314, 25.02], [4.644, 2.288, 21.437], [5.278, 6.564, 25.024], [7.753, 0.018, 20.142], [6.993, 7.54, 22.108], [4.97, 0.969, 17.629], [8.951, 8.945, 19.866], [5.828, 9.165, 22.274], [1.776, 10.445, 26.491], [8.609, 9.06, 22.034], [0.033, 5.158, 24.543], [2.352, 4.692, 18.003], [0.029, 9.153, 26.122], [1.778, 6.564, 25.027], [0.025, 10.407, 24.538], [8.845, 1.034, 22.969], [1.798, 6.208, 22.832], [3.526, 10.402, 24.536], [0.029, 3.901, 26.124], [7.03, 2.428, 24.732], [1.776, 2.751, 26.548], [5.282, 6.579, 22.858], [8.124, 6.103, 19.268], [0.208, 2.123, 17.625], [10.331, 1.353, 20.832], [8.78, 8.002, 26.549], [5.25, 6.695, 15.684], [5.278, 10.443, 26.493], [0.683, 0.666, 19.158], [0.03, 7.683, 24.732], [1.695, 2.555, 19.698], [7.254, 5.303, 20.938], [8.776, 10.444, 26.497], [3.698, 9.845, 22.442], [8.78, 1.315, 25.022], [3.529, 9.151, 26.12], [0.115, 10.313, 22.399], [1.778, 8.004, 26.551], [5.259, 3.983, 22.523], [7.746, 3.453, 11.226], [7.03, 10.401, 24.536], [3.528, 7.677, 24.735], [9.667, 3.987, 22.167], [6.926, 2.382, 21.551], [4.151, 3.275, 19.548], [8.799, 9.256, 16.682], [0.028, 2.435, 24.729], [0.834, 2.854, 21.645], [1.773, 7.334, 15.189], [7.029, 7.677, 24.733], [8.775, 5.193, 26.494], [3.676, 5.338, 22.438], [3.469, 5.619, 20.38], [8.638, 6.443, 22.927], [5.278, 2.751, 26.546], [3.525, 5.15, 24.54], [10.426, 5.862, 22.046], [9.208, 4.546, 18.286], [7.026, 5.151, 24.538], [3.528, 2.428, 24.733], [5.276, 5.192, 26.496], [3.527, 3.899, 26.124], [8.78, 2.752, 26.55], [1.776, 1.316, 25.018], [1.328, 1.416, 22.942], [5.279, 8.002, 26.547], [7.029, 3.899, 26.122], [1.778, 5.194, 26.503], [5.98, 4.054, 12.697], [3.57, 8.504, 20.723], [3.248, 0.815, 21.299], [9.436, 7.684, 15.149], [2.642, 4.218, 19.569], [3.142, 9.869, 12.719], [6.332, 0.774, 18.6], [8.474, 2.809, 16.142], [7.339, 4.065, 22.453], [5.235, 1.03, 22.934], [8.711, 7.729, 18.052], [0.327, 9.507, 20.427], [6.084, 5.335, 16.178], [9.644, 10.23, 18.268], [0.171, 4.334, 15.9], [1.807, 9.288, 22.725], [6.646, 5.565, 17.823], [4.273, 8.125, 18.077], [2.992, 8.53, 19.08], [9.672, 6.783, 20.409], [1.062, 4.742, 20.58], [0.529, 8.35, 14.764], [7.183, 2.215, 18.454], [7.178, 7.72, 20.138], [7.102, 9.94, 17.66], [0.405, 7.914, 12.898], [8.133, 10.193, 14.969], [0.986, 10.096, 14.096], [7.466, 5.112, 15.055], [7.733, 5.11, 13.026], [6.44, 9.421, 13.01], [2.399, 10.151, 18.636], [9.764, 3.455, 16.998]]}, "structure_after_r2SCAN": {"cell_angstrom": [10.5, 10.5, 32.0], "elements": "Si O Si Si Si O O O O Si O O Si O O O O O Si O O Si O O Si Si O Si O Si O O O O Si O O Si O Si O O O Si Si O Si Si Si O Si O O O Si O O O O O O O O Si O O O O O Si O O O Hf Hf Hf Hf Hf Hf O Hf O Hf O O O O O Hf Hf O O O O Hf O O O Hf O O O O O Hf O O O O Hf Hf Hf Hf O O O O O O O O Hf O Hf O O O Hf O O O O Hf O O O O Hf O Hf O O Hf O O O O O Tc O Tc O Zr O O O Tc O O O O O Tc O O Tc O O O O O O O Zr O O Tc", "tags": "111101100011101111100011001001100010010001111001001111000110010000110111121221211111212122211222211112121211212212112211112112211122112222221222111111111111111111111111111111111", "positions_angstrom": [[10.09, 8.892, 11.744], [7.566, 1.323, 12.504], [6.054, 3.604, 11.128], [2.267, 7.292, 9.746], [8.864, 7.868, 6.608], [1.863, 1.656, 12.545], [1.341, 6.318, 10.673], [5.533, 2.681, 6.946], [7.373, 4.471, 6.306], [2.384, 2.802, 9.161], [0.105, 9.495, 16.223], [9.933, 4.509, 10.28], [6.326, 8.148, 11.956], [10.433, 10.126, 8.837], [4.779, 10.196, 10.712], [8.716, 1.244, 10.032], [9.553, 8.013, 10.472], [3.335, 1.744, 9.921], [8.162, 7.544, 9.703], [9.747, 3.645, 5.657], [7.304, 3.575, 8.75], [9.928, 2.061, 6.037], [7.048, 6.877, 12.624], [0.688, 10.065, 11.49], [4.35, 5.27, 9.066], [6.373, 3.944, 7.456], [2.646, 8.606, 10.565], [0.784, 9.171, 7.824], [3.167, 4.187, 8.946], [0.274, 5.298, 11.422], [9.604, 5.632, 12.516], [6.188, 0.344, 5.927], [8.029, 0.079, 7.772], [1.421, 7.861, 8.51], [0.946, 2.698, 11.738], [2.064, 2.247, 7.698], [4.922, 0.519, 8.28], [7.689, 10.371, 13.248], [10.311, 8.581, 6.687], [8.949, 4.845, 6.438], [3.718, 6.763, 9.145], [4.739, 7.874, 11.865], [4.562, 4.66, 15.804], [8.586, 4.575, 9.36], [4.749, 1.023, 9.826], [1.906, 10.106, 7.141], [2.13, 1.106, 6.565], [8.509, 2.034, 11.416], [5.07, 1.144, 6.779], [5.334, 5.141, 7.797], [3.828, 9.149, 11.487], [8.843, 9.61, 12.415], [5.737, 2.13, 10.522], [7.87, 5.956, 9.878], [7.746, 10.481, 6.167], [3.649, 1.097, 5.981], [9.071, 6.394, 5.933], [5.241, 4.772, 10.354], [4.986, 1.332, 19.326], [9.815, 1.931, 7.666], [0.899, 1.515, 5.566], [1.539, 7.788, 18.384], [9.45, 4.824, 7.995], [9.256, 0.728, 8.605], [8.181, 7.773, 8.093], [7.981, 8.925, 5.727], [1.26, 4.22, 12.159], [9.909, 2.338, 12.126], [8.751, 1.072, 5.45], [1.657, 0.062, 12.724], [6.968, 8.33, 10.46], [1.103, 2.652, 10.118], [2.52, 3.76, 21.53], [6.66, 9.439, 25.82], [6.818, 0.599, 21.878], [8.41, 6.855, 24.722], [4.908, 1.603, 24.719], [4.293, 2.562, 21.01], [4.908, 6.852, 24.723], [7.237, 0.254, 19.928], [6.6, 7.832, 21.92], [5.221, 1.859, 16.724], [8.497, 9.26, 19.66], [5.429, 9.456, 22.014], [1.407, 10.734, 26.19], [8.25, 9.377, 21.819], [-0.337, 5.446, 24.242], [1.876, 5.047, 17.759], [-0.34, 9.441, 25.821], [1.408, 6.853, 24.726], [-0.344, 10.695, 24.237], [8.482, 1.391, 22.681], [1.436, 6.469, 22.544], [3.157, 10.69, 24.235], [-0.341, 4.189, 25.823], [6.66, 2.716, 24.431], [1.407, 3.04, 26.247], [4.896, 6.847, 22.555], [7.782, 6.355, 19.054], [-0.276, 2.406, 17.268], [9.923, 1.646, 20.552], [8.41, 8.29, 26.248], [4.983, 7.321, 15.47], [4.908, 10.731, 26.192], [0.253, 0.994, 18.874], [-0.34, 7.972, 24.431], [1.264, 2.858, 19.383], [6.95, 5.426, 20.621], [8.407, 10.732, 26.196], [3.342, 10.147, 22.151], [8.41, 1.604, 24.721], [3.159, 9.439, 25.82], [-0.235, 10.592, 22.11], [1.409, 8.293, 26.25], [4.894, 4.245, 22.158], [7.798, 3.534, 11.097], [6.661, 10.689, 24.236], [3.158, 7.965, 24.434], [9.279, 4.249, 21.915], [6.506, 2.581, 21.187], [3.745, 3.662, 19.193], [8.483, 9.475, 16.504], [-0.342, 2.723, 24.428], [0.447, 3.13, 21.345], [1.503, 7.397, 15.246], [6.66, 7.966, 24.432], [8.406, 5.481, 26.193], [3.305, 5.581, 22.152], [3.015, 5.972, 20.106], [8.273, 6.756, 22.64], [4.909, 3.039, 26.245], [3.155, 5.438, 24.24], [10.05, 6.121, 21.811], [8.728, 4.866, 17.798], [6.656, 5.44, 24.237], [3.158, 2.716, 24.432], [4.907, 5.481, 26.195], [3.158, 4.188, 25.823], [8.41, 3.04, 26.249], [1.406, 1.605, 24.718], [0.997, 1.7, 22.623], [4.909, 8.29, 26.246], [6.659, 4.187, 25.821], [1.409, 5.482, 26.202], [6.087, 4.076, 12.674], [3.194, 8.845, 20.393], [2.959, 1.068, 20.922], [9.177, 7.866, 15.036], [2.226, 4.554, 19.31], [3.116, 9.875, 12.728], [6.143, 1.272, 18.002], [8.269, 3.251, 15.435], [6.982, 4.227, 22.145], [4.848, 1.33, 22.598], [8.285, 8.012, 17.851], [-0.078, 9.821, 20.128], [5.666, 5.892, 16.009], [9.185, 10.544, 18.032], [0.014, 4.665, 15.682], [1.447, 9.577, 22.416], [6.095, 6.005, 17.694], [4.021, 8.702, 17.756], [2.685, 8.957, 18.734], [9.316, 7.048, 20.153], [0.638, 5.033, 20.327], [0.321, 8.466, 14.787], [7.4, 2.399, 18.139], [6.815, 7.934, 19.966], [6.686, 10.213, 17.314], [0.293, 7.987, 12.924], [7.999, 10.448, 14.802], [0.937, 10.173, 14.113], [7.157, 5.591, 15.075], [7.736, 5.182, 13.129], [6.399, 9.456, 12.909], [2.016, 10.561, 18.346], [9.411, 3.783, 16.576]]}, "run_times": ["melt and quench of 2 cells with the learned potential PET-MAD, 64 runs (177 atoms): 2,389 to 5,946 s each on 4 vCPUs (AMD EPYC, Intel Xeon).", "r²SCAN relaxation, 128 runs (177 atoms): 175 to 1,146 s each on 16 vCPUs (AMD EPYC, Intel Xeon).", "HSE06 single point, 2 runs (177 atoms): 829 to 1,433 s each on 16 vCPUs (AMD EPYC, Intel Xeon)."]}